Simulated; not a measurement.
{"formula": "Sr2.238Ca0.762SnO", "space_group": "Pm-3m", "property": "random alloy", "of": {"alloy": "(Sr1-xCax)3SnO", "x": 0.254}, "method": {"name": "r²SCAN+rVV10 on a special quasirandom cell of 105 atoms, at 0 K and without the entropy of mixing; the gap is HSE06's without spin–orbit coupling, self-consistent on one k-point, plus what a dense mesh adds in the end members, and with degenerate band edges averaged", "program": "The DFT code, and icet 4.0 for the arrangement", "known_error": "In our tests on 27 semiconductors to which it gave under 1 eV, HSE06 missed the measured gap by 0.2 eV on average."}, "notes": ["The distances are means over each shared site's 2 nearest atoms.", "The formation energy is relative to fcc Sr (ferromagnetic in r²SCAN+rVV10, unlike the real metal; the moments lower that metal by about 8 meV per Sr atom), fcc Ca, grey Sn and O₂ molecules."], "structure": {"cell": {"a": 5.046}, "sites": [[{"Sr": 0.746, "Ca": 0.254}, "3c", 0, 0.5, 0.5], ["Sn", "1a", 0, 0, 0], ["O", "1b", 0.5, 0.5, 0.5]], "relaxed_in": "r²SCAN+rVV10", "starting_structure": "one between the relaxed Sr3SnO and Ca3SnO, both begun in the structure of Sr3SnO, which is a calculated one from the Materials Project"}, "values": {"band_gap_eV": 0.21, "band_gap_with_spin_orbit_eV": null, "gap_type": "direct", "valence_top_at": "Γ", "conduction_bottom_at": "Γ", "bowing_at_this_x_eV": null, "end_members_gaps_in_this_structure_eV": {"Sr3SnO": 0.16, "Ca3SnO": 0.35}, "mixing_energy_meV_per_atom": 14.6, "interaction_parameter_eV_per_shared_site": 0.129, "formation_energy_eV_per_atom": -1.756, "density_g_per_cm3": 4.67, "volume_Å3_per_atom": 25.69, "volume_above_vegards_law_percent": 0.4, "mean_nearest_neighbour_distances_Å": {"Sr–O": 2.55, "Ca–O": 2.44}}, "ground_state": {"method": "r²SCAN+rVV10", "program": "dft", "energy_above_hull_meV_per_atom": 15}, "notes_on_the_results": {"notes": ["The gap with spin–orbit coupling has no value, since the coupling may have inverted r²SCAN+rVV10's bands, whose gap is 0.05 eV without it. Taken as it stands, the coupling's change of 0.03 eV would give 0.24 eV.", "The bowing has no value, since Sr3SnO's gap is so narrow that its bands may be inverted. Taken as they stand, the gaps would give −0.03 eV.", "The structure is the supercell's average, in Sr3SnO's symmetry, and the atoms lie up to 0.21 Å from its sites. A learned potential took the relaxation's first steps, and DFT finished it."]}, "run_times": {"this_property": ["r²SCAN+rVV10 single point, 4 runs (5 atoms): from 3 s (256 k-points, light settings) to 6 s (686 k-points) on 4 vCPUs (Intel Xeon), summing to 20 s.", "r²SCAN+rVV10 relaxation (5 atoms, 7×7×7 k-mesh, 4 steps): 5 s on 4 vCPUs (AMD EPYC 9R45).", "r²SCAN+rVV10 single point with band energies, 3 runs (5 atoms, 500 k-points): from 7 s (bands at 78 k-points) to 10 s (bands at 204 k-points) on 4 vCPUs, summing to 26 s.", "r²SCAN+rVV10 single point with density of states (5 atoms, 128 k-points, 1,024-point k-mesh for the density of states): 9 s on 4 vCPUs (Intel Xeon Platinum 8488C).", "r²SCAN+rVV10+SOC single point with density of states (5 atoms, 128 k-points, 1,024-point k-mesh for the density of states): 36 s on 4 vCPUs (Intel Xeon Platinum 8375C).", "r²SCAN+rVV10+SOC single point with band energies, 2 runs (5 atoms, 128 k-points): 7 s (bands at 7 k-points) and 29 s (with a search for the band edges over many further k-points) on 4 vCPUs.", "The learned potential PET-MAD, first guess at the structure, which DFT may not use (5 atoms): 15 s on 4 vCPUs (AMD EPYC).", "r²SCAN+rVV10 single point, 6 runs (5 atoms): from 4 s (108 k-points, light settings) to 16 s (168 k-points) on 4 vCPUs (Intel Xeon), summing to 53 s.", "r²SCAN+rVV10 relaxation (5 atoms, 256 k-points, 4 steps): 11 s on 4 vCPUs (Intel Xeon).", "r²SCAN+rVV10 relaxation (105 atoms, 2×2×2 k-mesh, 5 steps): 4.8 min on 16 vCPUs (Intel Xeon).", "r²SCAN+rVV10 single point with band energies, 6 runs (5 atoms): from 6 s (21 k-points, bands at 1 k-point) to 12 s (256 k-points, bands at 72 k-points) on 4 vCPUs (Intel Xeon), summing to 46 s.", "r²SCAN+rVV10 single point with band energies (105 atoms, 1 k-point, bands at 1 k-point): 56 s on 16 vCPUs (Intel Xeon).", "The learned potential PET-MAD, relaxations of the shaken end members, with the choice of their supercell (105 atoms): 39 s on 4 vCPUs (Intel Xeon).", "HSE06 single point with band energies, 4 runs (5 atoms, bands at 1 k-point): from 10 s (128 k-points) to 18 s (21 k-points) on 16 vCPUs (Intel Xeon), summing to 53 s.", "icet and the learned potential PET-MAD, search for a special quasirandom structure, and its relaxation to start DFT from (105 atoms): 57 s on 4 vCPUs (AMD EPYC).", "r²SCAN+rVV10+SOC single point with band energies, 2 runs (5 atoms, 21 k-points, bands at 1 k-point): 13 s each on 4 vCPUs (Intel Xeon).", "r²SCAN+rVV10+SOC single point with band energies (105 atoms, 1 k-point, bands at 1 k-point): 3.2 min on 16 vCPUs (Intel Xeon).", "HSE06 single point with unfolded bands (105 atoms, 1 k-point, bands at 1 k-point): 24 min on 32 vCPUs (Intel Xeon).", "Together these used 16 vCPU-hours.", "Of these, the runs added for a random alloy's supercell (methods run: r²SCAN+rVV10, a learned potential, HSE06, r²SCAN+rVV10+SOC) used 16 vCPU-hours.", "A calculation may also rest on runs that weren't added for it.", "Its runs, timed or not, include those on its pure end members."]}}